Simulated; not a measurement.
{"formula": "ZnIn4", "space_group": "I4/mmm", "property": "orbital make-up of the electronic states", "method": {"name": "r²SCAN, with Löwdin's projections of the states", "program": "our DFT code", "known_error": "In our tests on 61 crystals, our DFT code and VASP agreed within 0.05 eV on a centre and 1 point on a share nine times in ten, but another choice of orbitals often changes a share by 10 to 60% of itself, and typically moves a centre by 0.1 eV, or by 0.3 for an early metal's d and 0.7 for a metal's p."}, "notes": ["Our DFT code projects the states on free atoms' orbitals, made orthogonal by Löwdin's method, and our own script averages over energy, so counts and shares are approximate.", "A shell's centre is the mean energy of the middle 80% of its filled states, over all its element's atoms, and its marks are the means around their 10% and 90% points. Its count includes its share of the bonds, so a formally empty shell has one too.", "In our tests against measurement (in arXiv:1505.05245 and arXiv:2007.11150), r²SCAN put the d states of Zn and Cd 1.6 to 3.2 eV too high.", "Energies are from the Fermi level, and states are counted down to −17 eV. A shell may have gaps between its marks, so its centre is a mean and needn't be a level. Weight in a distant band can pull a mark far out, and the centre too.", "Densities of states are of both spins, and are converged to about 5%, except beside narrow peaks and in dips. Those at the Fermi level are averaged over about 0.1 eV, so beside a steep edge they take in its tail.", "The rest of the states lies in shells that aren't named, such as most elements' outer s, or in no orbital, as between the atoms. Most metals' empty p shells aren't projected on, so their neighbours' counts and shares take in part of that weight.", "These states are calculated without spin–orbit coupling, which would split In 5p."], "structure": {"cell": {"a": 3.242, "c": 22.743}, "sites": [["Zn", "2a", 0, 0, 0], ["In", "4e", 0, 0, 0.1947], ["In", "4e", 0, 0, 0.4152]], "relaxed_in": "r²SCAN", "starting_structure": "a calculated one from the Alexandria database"}, "values": {"filled_shells": {"Zn 3d": {"electrons_per_atom": 10.0, "centre_eV": -7.68, "lower_mark_eV": -7.9, "upper_mark_eV": -7.5}, "In 5s": {"electrons_per_atom": 1.3, "centre_eV": -4.65, "lower_mark_eV": -8.6, "upper_mark_eV": -1.0}, "In 5p": {"electrons_per_atom": 1.9, "centre_eV": -3.7, "lower_mark_eV": -8.0, "upper_mark_eV": -0.6}}, "states_at_the_fermi_level_per_eV_per_atom": 0.39, "mean_states_per_eV_per_atom_in_ranges_from_the_fermi_level": {"−1.5 to 0 eV": 0.4, "−0.3 to 0 eV": 0.38, "0 to 0.3 eV": 0.41, "0 to 1.5 eV": 0.43}, "shares_at_the_fermi_level_percent": {"In 5p": 62, "In 5s": 25, "the rest": 13}, "states_at_the_fermi_level_per_eV_per_atom_of_its_element": {"Zn 3d": 0.007, "In 5s": 0.12, "In 5p": 0.3}}, "ground_state": {"method": "r²SCAN", "program": "our DFT code", "energy_above_hull_meV_per_atom": 71, "magnetic_order": "none"}, "notes_on_the_results": {"notes": ["Within 1.5 eV of the Fermi level the density of states, per eV and atom and averaged over about 0.1 eV, is highest (0.45) at −0.85 eV. Within 1.5 eV of the Fermi level it is lowest (0.32) at −1.45 eV.", "The remaining notes are on the crystal's structure and ground state.", "The crystal's relaxation began in space group Fmmm with 5 atoms in the primitive cell, and ended within 0.03 Å of the higher symmetry of space group I4/mmm."]}, "run_times": {"this_property": ["Our DFT code, r²SCAN single point with density of states (5 atoms, 11×11×11 k-mesh, 20×20×20 k-mesh for the density of states): 26 s on 16 vCPUs (AMD EPYC)."]}}